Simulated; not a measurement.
{"material": "Pb(111) on Si-ended La₂SiO₅(010) (X1 oxyorthosilicate structure)", "family": "metal films on oxides and halides", "design": {"metal": "Pb(111)", "substrate": "La2SiO5(010):Si"}, "interface": "Pb(111) on Si-ended La₂SiO₅(010) (X1 oxyorthosilicate structure)", "metal_structure": "fcc", "model": "A clean film on a clean face, at 0 K. It is strained to a common cell with at least six of its atoms to a layer, and never to a smaller one or a multiple of that, even where the two lattices match, so it usually meets the face at many different sites. The work of adhesion is the work to part them, or twice the metal's surface energy if that is less. The contact angle follows from it by the Young–Dupré equation.", "method": "r²SCAN+rVV10 with PAW at 450 eV, in the DFT code. The learned potential PET-MAD searched for the face's reconstruction and the film's placing, and DFT relaxed the lowest that it found, with the ceramic's lower half held and the film's outer layers rigid. There is no dipole correction. Each material's crystal and surface energy, and an insulator's band edges, were calculated once beforehand, and aren't among this design's timed runs.", "check_against_measurements": {"summary": "The work of adhesion was compared with published wetting, mostly read at second hand (Harding 1970, Ogino 1973, Li 1992, Gladkikh 2015, and others). Nearly all is of liquid drops, whose works were divided by 0.78, the median ratio of the liquids' measured tensions to the calculated surface energies. On 46 pairs, changes were 0.73 J/m² off, against 0.84 for predicting none, but changes of substrate alone were no better than predicting none, and Fe, Co and Ni on silica came out about 1 J/m² too low. So the least change is supported only for a change of metal. A single contact angle, fitted to all pairs, does better, at 0.60. Pairs that reacted in the laboratory were left out, though some are allowed here, such as Ti on MgO. The angle was not scored, and the height and the barrier are unchecked. Three pairs that were found later, on Y₂O₃ and BaTiO₃, were missed by 0.4 to 0.6 J/m², and leave those figures nearly as they are. Only 16 of the listed crystals were compared, so the rest are unchecked, as are films of Sb, Bi and compounds.", "properties": {"work of adhesion": {"bar": "missed, with an error in a change of 0.73 J/m² where at most 0.45 was allowed, and 73% of signs right where 80% were needed", "least_change_taken_as_resolved": "0.8 J/m²"}}, "failed": {"a work of adhesion's change between two substrates": "an error in a change of 0.68 J/m², against a bar of 0.45 and 0.60 for predicting no change"}}, "warnings": ["This face's ending names its highest atoms, or an ionic crystal's highest cation, which needn't make up its whole outer plane."], "work_of_adhesion_J_per_m2": 0.44, "work_to_part_J_per_m2": 0.44, "work_to_part_before_sides_relax_J_per_m2": 0.5, "work_to_part_by_PET_MAD_J_per_m2": 0.22, "given_back_as_sides_relax_J_per_m2": {"film": 0.01, "ceramic": 0.04}, "contact_angle_degrees": 93, "metal_surface_energy_J_per_m2": 0.47, "ceramic_surface_energy_mean_of_both_faces_J_per_m2": 1.41, "first_layer_above_highest_ceramic_atom_angstrom": 2.48, "first_layer_to_nearest_ceramic_atom": {"Pb–La": {"least_angstrom": 3.71, "mean_angstrom": 4.38, "film_atoms": 12, "film_atoms_near_the_least": 3, "near_means_within_angstrom": 0.35}, "Pb–O": {"least_angstrom": 2.54, "mean_angstrom": 3.39, "film_atoms": 12, "film_atoms_near_the_least": 2, "near_means_within_angstrom": 0.35}, "Pb–Si": {"least_angstrom": 3.74, "mean_angstrom": 4.24, "film_atoms": 12, "film_atoms_near_the_least": 6, "near_means_within_angstrom": 0.35}}, "in_the_top_angstrom_of_a_cell_of_the_bare_face": "4 O and 1 Si", "area_angstrom2": 123.8, "film_principal_strains": [0.0219, -0.0497], "angle_as_laid_between_film_shortest_in_plane_bond_and_face_shortest_repeat_degrees": 0.0, "k_mesh": [4, 2, 1], "electron_barrier_with_HSE06_edges_eV": 2.22, "ceramic_HSE06_gap_on_its_mesh_eV": 6.28, "barrier_range_over_the_middle_atoms_eV": 0.79, "barrier_definition": "The bulk's HSE06 conduction edge, lined up on the electrostatic potential at the slab's middle atoms, less the slab's r²SCAN+rVV10 Fermi level. The range is the span of those atoms' line-ups. That span is between single sites of a thin, relaxed slab, and isn't the mean's error. In 173 test designs the innermost atoms alone moved the mean by at most about 0.25 eV.", "bulk_HSE06_and_r2SCAN_edges_seconds_on_16_CPUs": 377, "crystals": ["La₂SiO₅ is indexed in P21/c, with a = 9.288 Å, b = 7.463 Å, c = 7.031 Å, β = 108.5°, as DFT relaxed it. It started from the Materials Project's entry mp-5152, which PET-MAD relaxed first."], "structure_relaxed_by_PET_MAD": {"cell_angstrom": [[7.031, 0.0, 0.0], [1.126, 17.612, 0.0], [0.0, 0.0, 36.6]], "elements": ["La", "La", "O", "O", "O", "O", "La", "La", "O", "O", "O", "O", "La", "La", "O", "O", "O", "O", "La", "La", "Si", "Si", "O", "O", "O", "O", "O", "O", "O", "O", "Si", "Si", "La", "La", "O", "O", "O", "O", "La", "La", "O", "O", "O", "O", "La", "La", "O", "O", "O", "O", "La", "La", "Si", "Si", "O", "O", "O", "O", "O", "O", "O", "O", "Si", "Si", "La", "La", "O", "O", "O", "O", "La", "La", "O", "O", "O", "O", "La", "La", "O", "O", "O", "O", "La", "La", "Si", "Si", "O", "O", "O", "O", "O", "O", "O", "O", "Si", "Si", "La", "La", "O", "O", "O", "O", "La", "La", "O", "O", "O", "O", "La", "La", "O", "O", "O", "O", "La", "La", "Si", "Si", "O", "O", "O", "O", "O", "O", "O", "O", "Si", "Si", "Pb", "Pb", "Pb", "Pb", "Pb", "Pb", "Pb", "Pb", "Pb", "Pb", "Pb", "Pb", "Pb", "Pb", "Pb", "Pb", "Pb", "Pb", "Pb", "Pb", "Pb", "Pb", "Pb", "Pb", "Pb", "Pb", "Pb", "Pb", "Pb", "Pb", "Pb", "Pb", "Pb", "Pb", "Pb", "Pb", "Pb", "Pb", "Pb", "Pb", "Pb", "Pb", "Pb", "Pb", "Pb", "Pb", "Pb", "Pb"], "positions_angstrom": [[7.262, 4.058, 5.5], [4.309, 12.864, 5.5], [2.552, 3.244, 5.532], [6.63, 12.05, 5.532], [5.361, 5.214, 5.526], [2.408, 14.02, 5.526], [2.354, 1.111, 5.811], [6.432, 9.917, 5.811], [1.194, 8.275, 6.487], [5.273, 17.081, 6.487], [4.222, 10.434, 5.527], [0.144, 1.628, 5.527], [5.957, 1.136, 7.429], [3.004, 9.942, 7.429], [1.504, 5.578, 7.096], [5.582, 14.384, 7.096], [6.211, 3.433, 7.473], [3.258, 12.239, 7.473], [3.935, 4.529, 7.015], [0.982, 13.335, 7.015], [1.456, 7.134, 7.601], [5.534, 15.94, 7.601], [3.751, 1.999, 7.805], [0.798, 10.805, 7.805], [1.385, 1.006, 8.055], [5.464, 9.812, 8.055], [2.86, 7.541, 8.376], [6.939, 16.347, 8.376], [7.349, 7.122, 8.813], [4.396, 15.928, 8.813], [2.566, 1.809, 8.922], [6.645, 10.615, 8.922], [7.137, 4.657, 9.191], [4.184, 13.463, 9.191], [4.874, 5.478, 9.228], [1.921, 14.284, 9.228], [2.184, 3.332, 9.354], [6.262, 12.138, 9.354], [5.084, 7.829, 9.542], [2.131, 16.635, 9.542], [6.316, 0.836, 10.131], [3.363, 9.642, 10.131], [2.873, 0.88, 10.206], [6.952, 9.686, 10.206], [1.556, 7.848, 10.911], [5.635, 16.654, 10.911], [5.946, 3.371, 11.02], [2.994, 12.177, 11.02], [1.389, 5.478, 11.103], [5.468, 14.284, 11.103], [3.622, 4.504, 10.999], [7.7, 13.31, 10.999], [6.129, 1.794, 11.424], [3.176, 10.6, 11.424], [3.756, 7.014, 11.508], [7.834, 15.82, 11.508], [6.229, 7.628, 11.762], [3.276, 16.434, 11.762], [4.873, 1.211, 12.289], [1.92, 10.017, 12.289], [0.327, 1.808, 12.521], [4.405, 10.614, 12.521], [4.974, 7.032, 12.609], [2.021, 15.838, 12.609], [0.475, 4.358, 12.976], [4.552, 13.17, 12.98], [2.731, 3.41, 12.99], [6.805, 12.222, 12.992], [5.165, 5.479, 13.049], [2.216, 14.28, 13.039], [2.557, 1.017, 13.049], [6.634, 9.828, 13.061], [1.066, 7.933, 13.959], [5.126, 16.715, 13.929], [4.679, 7.971, 13.879], [1.702, 16.757, 13.883], [6.088, 1.176, 14.708], [3.139, 9.979, 14.717], [1.837, 5.508, 14.842], [5.899, 14.312, 14.86], [6.27, 3.545, 14.79], [3.323, 12.351, 14.81], [3.975, 4.206, 14.852], [1.021, 13.033, 14.838], [1.494, 7.058, 15.232], [5.537, 15.866, 15.227], [3.882, 1.739, 15.44], [0.924, 10.584, 15.382], [1.441, 1.219, 15.24], [5.508, 10.047, 15.29], [2.693, 7.826, 16.06], [6.718, 16.653, 16.06], [7.364, 6.899, 16.399], [4.358, 15.709, 16.378], [2.517, 1.71, 16.338], [6.632, 10.544, 16.335], [7.312, 4.437, 16.916], [4.332, 13.238, 16.928], [4.85, 5.25, 16.84], [1.895, 14.072, 16.846], [2.456, 3.216, 16.933], [6.559, 12.041, 16.951], [5.103, 7.521, 16.26], [2.091, 16.349, 16.269], [6.669, 1.952, 17.083], [3.597, 10.724, 17.153], [2.378, 0.585, 17.547], [6.586, 9.413, 17.537], [1.829, 7.889, 18.479], [5.745, 16.75, 18.469], [6.203, 3.735, 18.903], [3.23, 12.522, 18.967], [2.055, 5.616, 18.475], [6.053, 14.445, 18.442], [3.792, 4.273, 18.716], [7.836, 13.232, 18.719], [6.36, 2.123, 18.668], [3.464, 10.917, 18.761], [4.462, 8.06, 18.45], [1.398, 16.814, 18.474], [6.79, 8.32, 19.792], [3.716, 17.128, 19.833], [4.998, 1.4, 19.11], [2.25, 10.078, 19.408], [0.719, 1.592, 19.462], [4.96, 10.456, 19.417], [5.656, 9.051, 18.942], [1.452, 0.214, 18.971], [7.242, 13.237, 22.352], [10.693, 13.254, 22.218], [9.254, 16.204, 22.222], [7.621, 19.124, 22.397], [12.754, 16.201, 22.378], [11.182, 19.171, 22.265], [9.527, 22.072, 22.223], [7.909, 25.072, 22.178], [13.06, 22.09, 22.324], [11.405, 24.979, 22.243], [8.836, 10.337, 22.02], [12.262, 10.36, 22.47], [7.01, 11.305, 25.147], [10.478, 11.276, 25.163], [8.949, 14.212, 25.066], [7.379, 17.136, 25.145], [12.433, 14.208, 25.11], [10.882, 17.162, 25.081], [9.343, 20.108, 25.102], [7.72, 23.009, 25.105], [12.833, 20.099, 25.138], [11.209, 23.047, 25.023], [9.669, 25.986, 25.076], [13.145, 25.928, 25.182], [6.476, 9.234, 28.24], [9.991, 9.234, 28.24], [8.421, 12.17, 28.24], [6.851, 15.105, 28.24], [11.937, 12.17, 28.24], [10.367, 15.105, 28.24], [8.797, 18.04, 28.24], [7.226, 20.976, 28.24], [12.312, 18.04, 28.24], [10.742, 20.976, 28.24], [9.172, 23.911, 28.24], [12.688, 23.911, 28.24], [6.726, 13.148, 31.1], [10.242, 13.148, 31.1], [8.672, 16.083, 31.1], [7.101, 19.019, 31.1], [12.187, 16.083, 31.1], [10.617, 19.019, 31.1], [9.047, 21.954, 31.1], [7.477, 24.889, 31.1], [12.563, 21.954, 31.1], [10.992, 24.889, 31.1], [8.296, 10.213, 31.1], [11.812, 10.213, 31.1]]}, "structure_relaxed_by_DFT": {"cell_angstrom": [[7.031, 0.0, 0.0], [1.126, 17.612, 0.0], [0.0, 0.0, 36.6]], "elements": ["La", "La", "O", "O", "O", "O", "La", "La", "O", "O", "O", "O", "La", "La", "O", "O", "O", "O", "La", "La", "Si", "Si", "O", "O", "O", "O", "O", "O", "O", "O", "Si", "Si", "La", "La", "O", "O", "O", "O", "La", "La", "O", "O", "O", "O", "La", "La", "O", "O", "O", "O", "La", "La", "Si", "Si", "O", "O", "O", "O", "O", "O", "O", "O", "Si", "Si", "La", "La", "O", "O", "O", "O", "La", "La", "O", "O", "O", "O", "La", "La", "O", "O", "O", "O", "La", "La", "Si", "Si", "O", "O", "O", "O", "O", "O", "O", "O", "Si", "Si", "La", "La", "O", "O", "O", "O", "La", "La", "O", "O", "O", "O", "La", "La", "O", "O", "O", "O", "La", "La", "Si", "Si", "O", "O", "O", "O", "O", "O", "O", "O", "Si", "Si", "Pb", "Pb", "Pb", "Pb", "Pb", "Pb", "Pb", "Pb", "Pb", "Pb", "Pb", "Pb", "Pb", "Pb", "Pb", "Pb", "Pb", "Pb", "Pb", "Pb", "Pb", "Pb", "Pb", "Pb", "Pb", "Pb", "Pb", "Pb", "Pb", "Pb", "Pb", "Pb", "Pb", "Pb", "Pb", "Pb", "Pb", "Pb", "Pb", "Pb", "Pb", "Pb", "Pb", "Pb", "Pb", "Pb", "Pb", "Pb"], "positions_angstrom": [[7.262, 4.058, 5.5], [4.309, 12.864, 5.5], [2.552, 3.244, 5.532], [6.63, 12.05, 5.532], [5.361, 5.214, 5.526], [2.408, 14.02, 5.526], [2.354, 1.111, 5.811], [6.432, 9.917, 5.811], [1.194, 8.275, 6.487], [5.273, 17.081, 6.487], [4.222, 10.434, 5.527], [0.144, 1.628, 5.527], [5.957, 1.136, 7.429], [3.004, 9.942, 7.429], [1.504, 5.578, 7.096], [5.582, 14.384, 7.096], [6.211, 3.433, 7.473], [3.258, 12.239, 7.473], [3.935, 4.529, 7.015], [0.982, 13.335, 7.015], [1.456, 7.134, 7.601], [5.534, 15.94, 7.601], [3.751, 1.999, 7.805], [0.798, 10.805, 7.805], [1.385, 1.006, 8.055], [5.464, 9.812, 8.055], [2.86, 7.541, 8.376], [6.939, 16.347, 8.376], [7.349, 7.122, 8.813], [4.396, 15.928, 8.813], [2.566, 1.809, 8.922], [6.645, 10.615, 8.922], [7.137, 4.657, 9.191], [4.184, 13.463, 9.191], [4.874, 5.478, 9.228], [1.921, 14.284, 9.228], [2.184, 3.332, 9.354], [6.262, 12.138, 9.354], [5.084, 7.829, 9.542], [2.131, 16.635, 9.542], [6.316, 0.836, 10.131], [3.363, 9.642, 10.131], [2.873, 0.88, 10.206], [6.952, 9.686, 10.206], [1.556, 7.848, 10.911], [5.635, 16.654, 10.911], [5.946, 3.371, 11.02], [2.994, 12.177, 11.02], [1.389, 5.478, 11.103], [5.468, 14.284, 11.103], [3.622, 4.504, 10.999], [7.7, 13.31, 10.999], [6.129, 1.794, 11.424], [3.176, 10.6, 11.424], [3.756, 7.014, 11.508], [7.834, 15.82, 11.508], [6.229, 7.628, 11.762], [3.276, 16.434, 11.762], [4.873, 1.211, 12.289], [1.92, 10.017, 12.289], [0.327, 1.808, 12.521], [4.405, 10.614, 12.521], [4.974, 7.032, 12.609], [2.021, 15.838, 12.609], [0.471, 4.345, 12.972], [4.549, 13.16, 12.981], [2.737, 3.405, 12.956], [6.811, 12.22, 12.962], [5.163, 5.477, 13.051], [2.212, 14.278, 13.041], [2.555, 1.005, 13.063], [6.63, 9.82, 13.067], [1.093, 7.91, 13.881], [5.167, 16.7, 13.871], [4.695, 7.98, 13.876], [1.728, 16.77, 13.882], [6.085, 1.163, 14.698], [3.131, 9.971, 14.707], [1.846, 5.485, 14.807], [5.914, 14.292, 14.831], [6.267, 3.544, 14.776], [3.316, 12.355, 14.798], [3.973, 4.186, 14.847], [1.018, 13.012, 14.844], [1.489, 7.043, 15.174], [5.543, 15.853, 15.184], [3.868, 1.722, 15.402], [0.907, 10.557, 15.369], [1.425, 1.226, 15.222], [5.49, 10.049, 15.254], [2.674, 7.82, 16.016], [6.713, 16.643, 16.034], [7.34, 6.884, 16.317], [4.342, 15.691, 16.307], [2.511, 1.699, 16.317], [6.607, 10.525, 16.317], [7.314, 4.438, 16.904], [4.334, 13.24, 16.93], [4.869, 5.243, 16.804], [1.905, 14.06, 16.823], [2.461, 3.205, 16.914], [6.542, 12.022, 16.932], [5.088, 7.502, 16.237], [2.09, 16.33, 16.259], [6.649, 1.948, 17.059], [3.596, 10.712, 17.114], [2.383, 0.566, 17.516], [6.541, 9.38, 17.507], [1.784, 7.903, 18.434], [5.75, 16.755, 18.469], [6.213, 3.726, 18.893], [3.232, 12.499, 18.945], [2.032, 5.612, 18.41], [6.041, 14.436, 18.394], [3.792, 4.305, 18.707], [7.831, 13.215, 18.713], [6.369, 2.113, 18.649], [3.432, 10.889, 18.72], [4.417, 8.021, 18.428], [1.398, 16.808, 18.46], [6.752, 8.28, 19.75], [3.736, 17.112, 19.788], [5.026, 1.375, 19.122], [2.197, 10.066, 19.335], [0.743, 1.589, 19.425], [4.915, 10.412, 19.399], [5.611, 9.014, 18.914], [1.463, 0.201, 18.947], [7.05, 13.22, 22.342], [10.573, 13.268, 22.188], [8.992, 16.178, 22.254], [7.392, 19.1, 22.331], [12.531, 16.172, 22.348], [10.997, 19.148, 22.282], [9.329, 22.062, 22.188], [7.801, 25.049, 22.148], [12.921, 22.094, 22.308], [11.314, 24.994, 22.249], [8.684, 10.324, 22.108], [12.119, 10.345, 22.405], [6.885, 11.311, 25.077], [10.344, 11.283, 25.101], [8.829, 14.236, 24.995], [7.221, 17.15, 25.075], [12.277, 14.219, 25.072], [10.722, 17.175, 25.06], [9.191, 20.118, 25.031], [7.61, 23.014, 25.051], [12.678, 20.108, 25.086], [11.087, 23.053, 24.933], [9.539, 25.987, 25.059], [13.082, 25.952, 25.124], [6.651, 9.214, 28.02], [10.167, 9.214, 28.02], [8.597, 12.15, 28.02], [7.027, 15.085, 28.02], [12.112, 12.15, 28.02], [10.542, 15.085, 28.02], [8.972, 18.02, 28.02], [7.402, 20.956, 28.02], [12.488, 18.02, 28.02], [10.918, 20.956, 28.02], [9.348, 23.891, 28.02], [12.863, 23.891, 28.02], [6.902, 13.128, 30.88], [10.417, 13.128, 30.88], [8.847, 16.063, 30.88], [7.277, 18.999, 30.88], [12.363, 16.063, 30.88], [10.793, 18.999, 30.88], [9.222, 21.934, 30.88], [7.652, 24.869, 30.88], [12.738, 21.934, 30.88], [11.168, 24.869, 30.88], [8.472, 10.193, 30.88], [11.988, 10.193, 30.88]]}, "run_times": ["search of a film's placings with PET-MAD (176 atoms): 172 s on 16 vCPUs (AMD EPYC).", "r²SCAN+rVV10 relaxation of a slab, 5 runs (48 to 176 atoms): 70 to 2,928 s each on 16 vCPUs (AMD EPYC, Intel Xeon).", "r²SCAN+rVV10 levels of a slab (176 atoms): 157 s on 16 vCPUs (AMD EPYC)."]}